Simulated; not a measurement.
{"formula": "SrAlSn3", "space_group": "I4mm", "property": "plasma frequency and Fermi velocity", "method": {"name": "r²SCAN", "program": "The DFT code and BoltzTraP2 26.3.1", "known_error": "In our tests on 28 metals, its plasma frequencies missed the measured ones by 13% in the median and were mostly too high, most of all in the magnets Fe and FeSn, at 1.7 and 2.6 times the measured."}, "notes": ["BoltzTraP2 interpolated the bands from 330 irreducible k-points. The sums over the Fermi surface are at 300 K, without spin–orbit coupling. The plasma frequency is Drude's, unscreened. All electrons are taken to have one mean free path λ, which isn't calculated. Correlations that make electrons heavier are left out.", "The remaining notes are on the crystal's structure and ground state.", "r²SCAN puts grey tin, the reference for Sn, about 0.1 eV per atom too far below white tin, the metal (against the real difference in Mehl et al., arXiv:2010.07168). So a metal's formation energy can be about 0.1 eV too high for each Sn atom, as our fit to measured intermetallics also finds, with a wide scatter. That changes its energy above the hull only where elemental Sn is a competing phase."], "values": {"plasma_frequency_eV": 5.98, "rms_fermi_velocity_1e5_m_per_s": 11.0, "resistivity_times_mean_free_path_1e-16_ohm_m2": 16.1, "lowest_plasma_frequency_eV": 1.7, "highest_plasma_frequency_eV": 7.23, "resistivity_times_mean_free_path_along_best_axis_1e-16_ohm_m2": 11.2, "resistivity_times_mean_free_path_along_worst_axis_1e-16_ohm_m2": 131}, "structure": {"cell": {"a": 5.313, "c": 10.17}, "sites": [["Sr", "2a", 0, 0, 0], ["Al", "2a", 0, 0, 0.3502], ["Sn", "2a", 0, 0, 0.6168], ["Sn", "4b", 0, 0.5, 0.2505]], "relaxed_in": "r²SCAN", "starting_structure": "a calculated one from the Alexandria database"}, "ground_state": {"method": "r²SCAN", "program": "dft", "energy_above_hull_meV_per_atom": 102, "magnetic_order": "none"}, "notes_on_the_results": {"notes": ["The plasma frequency is 7.23 eV in the ab plane and 1.70 along c, with a root mean square of 5.98. On their own k-mesh, these sums have 0.33 states per eV and atom at the Fermi level.", "The resistivity times λ is 11.2 × 10⁻¹⁶ Ω m² in the ab plane and 131 along c, with a harmonic mean of 16.1.", "The remaining notes are on the crystal's structure and ground state.", "The crystal's relaxation began in space group Fmm2 with 5 atoms in the primitive cell, and ended within 0.03 Å of the higher symmetry of space group I4mm."]}, "run_times": {"this_property": ["r²SCAN single point with band energies, 2 runs (5 atoms, 392 k-points): 13 s (bands at 66 k-points) and 16 s (bands at 153 k-points) on 4 vCPUs (AMD EPYC).", "r²SCAN single point with band energies, 3 runs (5 atoms, 392 k-points): from 11 s (bands at 330 k-points) to 14 s (bands at 320 k-points) on 16 vCPUs (AMD EPYC), summing to 37 s.", "BoltzTraP2, band interpolation and Boltzmann transport, 3 runs (5 atoms, 4 bands): from 7 s (66 irreducible k-points) to 10 s (330 irreducible k-points) on 4 vCPUs (AMD EPYC), summing to 24 s.", "Together these used 13 vCPU-minutes."]}}